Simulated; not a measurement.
{"material": "AlN with Sc on 50% of the cation sites, with the dopants confined to every second basal plane, stress-free", "series": ["AlN with 24 Sc on cation sites, in a cell of 48 formula units, stress-free: the dopants' arrangement changes", "AlN with n Sc on cation sites, in a cell of 48 formula units, with the dopants confined to every second basal plane, stress-free: the number n changes"], "method": "Plane-wave PAW DFT in our DFT code, with static nuclei, in a neutral periodic cell of 48 formula units, Al24Sc24N48. Structures were searched with the learned potential PET-MAD, which also proposed the steps, and relaxed on r²SCAN+rVV10's forces at the k-point (¼, ¼, ¼). Values in r²SCAN, PBEsol and LDA are each relaxed again in that functional, on its own lattice, and HSE06's are single points on the r²SCAN+rVV10 structures. Energies, gaps and charges are taken on four k-points that include Γ, after a search for lower electronic states, which also tries spin in the main method, and in the others if the gap is narrow. A gap is between the last filled and the first empty level there, a defect's included. The smooth cutoff is centred at 570 eV, or 510 eV in HSE06. The cell's size and c/a are free, and it keeps its hexagonal or cubic shape. Coordinations are Hoppe's effective ones, with their weighted bond lengths. The layered structure is the wurtzite's own cell, relaxed with each column's mean buckling held at zero, so it needn't be a minimum. Rock salt and zinc blende have a quasi-random arrangement of their own. Two cells' levels are lined up by the mean electrostatic potential at their N atoms. There is no vibrational, surface or interface energy.", "known_errors": ["The checks against measurements give mean differences, for r²SCAN+rVV10 unless another method is named. Our marks were set beforehand. A value's is in brackets, and changes between compositions or stresses have to be within 50% of their size, with 80% going the right way.", "The lattice constant a, against AlScN and GaScN films: 0.8% off on 13 values (mark 1%); the changes are 31% off; 9 of 9 go the right way. This met our marks.", "The ratio c/a, against AlScN, AlBN, GaScN and ZnMgO films: 0.9% off on 20 values (mark 1.5%); the changes are 33% off; 12 of 12 go the right way. This met our marks.", "The HSE06 gap, against AlScN, AlBN, AlYN and ZnMgO films: 12% off on 13 values (mark 10%); the changes are 39% off; 7 of 8 go the right way. This missed our marks.", "The dopant's share past which rock salt is lower than wurtzite, against where it first appears in films: 33% off on 4 values (mark 25%). This missed our marks. It's 49% against 35 to 40% in AlScN, 37% against 58% in ZnMgO, and 19% against 30% in AlCrN.", "Other dopants weren't checked, nor the effects of vacancies or strain.", "VASP's r²SCAN+rVV10 differs by 1% on 7 energies (of 339 meV per formula unit on average).", "In undoped crystals, on 33 energies (of 350 meV per formula unit on average), the differences from the RPA are 3% for r²SCAN+rVV10, 5% for r²SCAN, 9% for PBEsol, 6% for LDA and 4% for HSE06.", "A doped cell's stress-free phases are searched twice, the second time harder. So a lower form may remain.", "Another quasi-random arrangement of the dopants changed 36 energies between phases by 5% on average, and 27 meV per formula unit at most."], "energy_over_the_wurtzite_phase_meV_per_formula_unit": {"layered hexagonal (held flat)": {"r²SCAN+rVV10": 69.0, "r²SCAN": 81.6, "PBEsol": 34.8, "LDA": 24.0, "HSE06": 60.8, "methods_agree_on_the_sign": "yes"}, "rock salt": {"r²SCAN+rVV10": -127.8, "r²SCAN": -78.2, "PBEsol": -171.3, "LDA": -204.0, "HSE06": -108.0, "methods_agree_on_the_sign": "yes"}, "zinc blende": {"r²SCAN+rVV10": 29.9, "r²SCAN": 29.2, "PBEsol": 41.2, "LDA": 44.4, "HSE06": 34.2, "methods_agree_on_the_sign": "yes"}}, "lowest_of_these": {"r²SCAN+rVV10": "rock salt", "r²SCAN": "rock salt", "PBEsol": "rock salt", "LDA": "rock salt", "HSE06": "rock salt"}, "changes": {"from": "AlN with Sc on 50% of the cation sites, stress-free", "the wurtzite phase's own energy, in meV per formula unit": {"r²SCAN+rVV10": 121.9, "r²SCAN": 117.6, "HSE06": 118.6, "methods_agree_on_the_sign": "yes among these, but the wurtzite phase isn't kept in PBEsol and LDA"}, "the layered hexagonal (held flat) phase's energy over the wurtzite phase's, in meV per formula unit": {"r²SCAN+rVV10": 56.2, "r²SCAN": 60.4, "HSE06": 48.8, "methods_agree_on_the_sign": "yes among these, but the wurtzite phase isn't kept in PBEsol and LDA", "note": "The other case's record lists a doubt on this."}, "the rock salt phase's energy over the wurtzite phase's, in meV per formula unit": {"r²SCAN+rVV10": -121.9, "r²SCAN": -117.6, "HSE06": -118.5, "methods_agree_on_the_sign": "yes among these, but the wurtzite phase isn't kept in PBEsol and LDA", "note": "The other case's record lists a doubt on this."}, "the zinc blende phase's energy over the wurtzite phase's, in meV per formula unit": {"r²SCAN+rVV10": -122.0, "r²SCAN": -117.6, "HSE06": -118.6, "methods_agree_on_the_sign": "yes among these, but the wurtzite phase isn't kept in PBEsol and LDA", "note": "The other case's record lists a doubt on this."}, "the wurtzite phase's gap, in eV": {"r²SCAN+rVV10": 0.83, "r²SCAN": 0.57, "HSE06": 0.91, "methods_agree_on_the_sign": "yes among these, but the wurtzite phase isn't kept in PBEsol and LDA", "note": "The other case's record lists a doubt on this."}, "the wurtzite phase's last filled and first empty levels, in eV": {"HSE06": [-0.44, 0.47]}}, "phases": {"wurtzite": {"search": "PET-MAD relaxed 51 starts, of which 51 kept this phase, and r²SCAN+rVV10 refined 2.", "r²SCAN+rVV10": {"a_A": 3.321, "c_A": 5.147, "c_over_a": 1.55, "mean_u": 0.3912, "least_and_most_buckling_of_a_column_A": [0.42, 0.7], "volume_per_cation_site_A3": 24.57, "by_element": {"Sc": {"coordination": 3.9, "bond_A": 2.042, "bader_charge_e": 1.87}, "Al": {"coordination": 3.9, "bond_A": 1.946, "bader_charge_e": 2.48}, "N": {"coordination": 3.8, "bond_A": 1.988, "bader_charge_e": -2.17}}}, "r²SCAN": {"a_A": 3.323, "c_A": 5.166}, "PBEsol": {"a_A": 3.328, "c_A": 5.097}, "LDA": {"a_A": 3.306, "c_A": 5.033}, "gap_eV": {"r²SCAN+rVV10": 3.61, "r²SCAN": 3.61, "PBEsol": 3.26, "LDA": 3.23, "HSE06": 4.51}}, "layered hexagonal (held flat)": {"r²SCAN+rVV10": {"a_A": 3.52, "c_A": 4.342, "c_over_a": 1.234, "mean_u": 0.5, "least_and_most_buckling_of_a_column_A": [0.0, 0.0], "volume_per_cation_site_A3": 23.29, "by_element": {"Sc": {"coordination": 4.8, "bond_A": 2.074, "bader_charge_e": 1.89}, "Al": {"coordination": 4.8, "bond_A": 2.074, "bader_charge_e": 2.48}, "N": {"coordination": 4.8, "bond_A": 2.074, "bader_charge_e": -2.19}}}, "r²SCAN": {"a_A": 3.525, "c_A": 4.349}, "PBEsol": {"a_A": 3.516, "c_A": 4.332}, "LDA": {"a_A": 3.488, "c_A": 4.294}, "gap_eV": {"r²SCAN+rVV10": 2.2, "r²SCAN": 2.23, "PBEsol": 1.67, "LDA": 1.6, "HSE06": 2.97}, "last_filled_and_first_empty_levels'_shifts_from_the_wurtzite_phase_eV": {"HSE06": [1.39, -0.15]}}, "rock salt": {"search": "PET-MAD relaxed 51 starts, of which 51 kept this phase, and r²SCAN+rVV10 refined 2.", "r²SCAN+rVV10": {"a_A": 4.291, "volume_per_cation_site_A3": 19.75, "by_element": {"Al": {"coordination": 5.8, "bond_A": 2.093, "bader_charge_e": 2.52}, "Sc": {"coordination": 5.9, "bond_A": 2.182, "bader_charge_e": 1.89}, "N": {"coordination": 5.8, "bond_A": 2.133, "bader_charge_e": -2.2}}}, "r²SCAN": {"a_A": 4.297}, "PBEsol": {"a_A": 4.284}, "LDA": {"a_A": 4.248}, "gap_eV": {"r²SCAN+rVV10": 1.25, "r²SCAN": 1.28, "PBEsol": 0.78, "LDA": 0.7, "HSE06": 1.99}, "last_filled_and_first_empty_levels'_shifts_from_the_wurtzite_phase_eV": {"HSE06": [1.2, -1.31]}}, "zinc blende": {"search": "PET-MAD relaxed 51 starts, of which 51 kept this phase, and r²SCAN+rVV10 refined 2.", "r²SCAN+rVV10": {"a_A": 4.614, "volume_per_cation_site_A3": 24.55, "by_element": {"Al": {"coordination": 4.0, "bond_A": 1.92, "bader_charge_e": 2.48}, "Sc": {"coordination": 4.0, "bond_A": 2.081, "bader_charge_e": 1.86}, "N": {"coordination": 3.8, "bond_A": 1.983, "bader_charge_e": -2.17}}}, "r²SCAN": {"a_A": 4.621}, "PBEsol": {"a_A": 4.61}, "LDA": {"a_A": 4.572}, "gap_eV": {"r²SCAN+rVV10": 3.1, "r²SCAN": 3.13, "PBEsol": 2.66, "LDA": 2.64, "HSE06": 3.9}, "last_filled_and_first_empty_levels'_shifts_from_the_wurtzite_phase_eV": {"HSE06": [-0.19, -0.8]}}}, "r²SCAN+rVV10_structure_of_the_wurtzite_phase": {"cell_A": [[9.962, 0.0, 0.0], [0.0, 11.503, 0.0], [0.0, 0.0, 10.293]], "fractional_positions": {"Sc": "0.0000 0.0000 0.9967; 0.1667 0.2500 0.9967; 0.0000 0.0000 0.4967; 0.1667 0.2500 0.4967; 0.0000 0.5000 0.9967; 0.1667 0.7500 0.9967; 0.0000 0.5000 0.4967; 0.1667 0.7500 0.4967; 0.3333 0.0000 0.9967; 0.5000 0.2500 0.9967; 0.3333 0.0000 0.4967; 0.5000 0.2500 0.4967; 0.3333 0.5000 0.9967; 0.5000 0.7500 0.9967; 0.3333 0.5000 0.4967; 0.5000 0.7500 0.4967; 0.6667 0.0000 0.9967; 0.8334 0.2500 0.9967; 0.6667 0.0000 0.4967; 0.8333 0.2500 0.4967; 0.6667 0.5000 0.9967; 0.8333 0.7500 0.9967; 0.6667 0.5000 0.4967; 0.8333 0.7500 0.4967", "Al": "0.0000 0.1667 0.2533; 0.1667 0.4167 0.2533; 0.0000 0.1667 0.7533; 0.1667 0.4167 0.7533; 0.0000 0.6667 0.2533; 0.1667 0.9167 0.2533; 0.0000 0.6667 0.7533; 0.1667 0.9167 0.7533; 0.3333 0.1667 0.2533; 0.5000 0.4167 0.2533; 0.3333 0.1667 0.7533; 0.5000 0.4167 0.7533; 0.3333 0.6667 0.2533; 0.5000 0.9167 0.2533; 0.3333 0.6667 0.7533; 0.5000 0.9167 0.7533; 0.6667 0.1667 0.2533; 0.8333 0.4167 0.2533; 0.6666 0.1667 0.7533; 0.8333 0.4167 0.7533; 0.6666 0.6667 0.2533; 0.8333 0.9167 0.2533; 0.6666 0.6667 0.7533; 0.8333 0.9167 0.7533", "N": "0.0000 0.0000 0.2059; 0.1667 0.2500 0.2059; 0.0000 0.1667 0.4353; 0.1667 0.4167 0.4353; 0.0000 0.0000 0.7059; 0.1667 0.2500 0.7059; 0.0000 0.1667 0.9353; 0.1666 0.4167 0.9353; 0.0000 0.5000 0.2059; 0.1667 0.7500 0.2059; 0.0000 0.6667 0.4353; 0.1667 0.9167 0.4353; 0.0000 0.5000 0.7059; 0.1667 0.7500 0.7059; 0.0000 0.6667 0.9353; 0.1667 0.9167 0.9353; 0.3333 0.0000 0.2059; 0.5000 0.2500 0.2059; 0.3333 0.1667 0.4353; 0.5000 0.4167 0.4353; 0.3333 0.0000 0.7059; 0.5000 0.2500 0.7059; 0.3333 0.1667 0.9354; 0.5000 0.4167 0.9353; 0.3333 0.5000 0.2059; 0.5000 0.7500 0.2059; 0.3333 0.6667 0.4353; 0.5000 0.9167 0.4353; 0.3333 0.5000 0.7059; 0.5000 0.7500 0.7059; 0.3333 0.6667 0.9353; 0.5000 0.9167 0.9353; 0.6667 0.0000 0.2059; 0.8333 0.2500 0.2059; 0.6667 0.1667 0.4353; 0.8333 0.4167 0.4353; 0.6667 0.0000 0.7059; 0.8333 0.2500 0.7059; 0.6667 0.1667 0.9353; 0.8333 0.4167 0.9353; 0.6667 0.5000 0.2059; 0.8333 0.7500 0.2059; 0.6667 0.6667 0.4353; 0.8333 0.9167 0.4353; 0.6667 0.5000 0.7059; 0.8333 0.7500 0.7059; 0.6667 0.6667 0.9353; 0.8333 0.9167 0.9353"}}, "run_times": ["one phase's search with PET-MAD, and its r²SCAN+rVV10 relaxations in our DFT code, 4 runs (96 atoms): 120 to 268 s each on 8 vCPUs (AMD EPYC).", "one phase's search with PET-MAD, and its r²SCAN+rVV10 relaxations in our DFT code, 2 runs (96 atoms): 143 to 151 s each on 4 vCPUs (AMD EPYC).", "one route's r²SCAN+rVV10 relaxations and elastic bands in our DFT code, with starts and steps from PET-MAD (96 atoms): 431 s on 8 vCPUs (AMD EPYC).", "r²SCAN+rVV10 single points in our DFT code, with a search for lower electronic states and Bader charges (96 atoms): 662 s on 8 vCPUs (AMD EPYC).", "the phases, bands and saddle relaxed again in r²SCAN, in our DFT code, with steps from PET-MAD (96 atoms): 534 s on 8 vCPUs (AMD EPYC).", "r²SCAN single points in our DFT code, with a search for lower electronic states (96 atoms): 294 s on 8 vCPUs (AMD EPYC).", "the phases, bands and saddle relaxed again in PBEsol, in our DFT code, with steps from PET-MAD (96 atoms): 669 s on 8 vCPUs (AMD EPYC).", "PBEsol single points in our DFT code, with a search for lower electronic states (96 atoms): 106 s on 8 vCPUs (AMD EPYC).", "the phases, bands and saddle relaxed again in LDA, in our DFT code, with steps from PET-MAD (96 atoms): 689 s on 8 vCPUs (Intel Xeon).", "LDA single points in our DFT code, with a search for lower electronic states (96 atoms): 118 s on 8 vCPUs (AMD EPYC).", "HSE06 single points in our DFT code, with a search for lower electronic states (96 atoms): 1,380 s on 16 vCPUs (AMD EPYC)."]}